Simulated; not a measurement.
{"formula": "HfPd2Zn", "space_group": "P4/mmm", "property": "optical response and colour of a metal", "method": {"name": "r²SCAN", "program": "dft", "known_error": "In our tests on 21 metals, its reflectance near 633 nm missed the measured one by 4 percentage points in the median, but by 19 to 28 in copper, TiN and AuAl₂, and in an earlier test by 38 in VN."}, "notes": ["The spectrum is that of independent particles, without local fields or spin–orbit coupling. The free electrons' damping isn't calculated, but taken as 0.1 eV. The transitions between bands are smeared by 0.1 eV, and their lifetimes, which would smooth peaks and dips, are left out.", "A reflectance is a flat surface's at normal incidence, and the colour is that of its mirror reflection in daylight. They and ε are means over polarisations. The film is free-standing and has that mean ε, and the sunlight is AM1.5G. The sphere is far smaller than the wavelength, and a value for a range is a mean over photon energy. The dip is the lowest clear local minimum from 390 to 750 nm, and its place is only rough.", "The lowest plasmon is taken as the first energy at which ε₁ rises through zero with an ε₂ under 2, or under 5 if that zero is sharp. The strongest peak of energy loss can lie far higher. Over 8 eV ε₁ often grazes zero, so the plasmon can be many eV wide, and another zero could have counted. Its energy hasn't been tested against measurement."], "values": {"unscreened_plasma_energy_of_free_electrons_eV": 5.06, "least_unscreened_plasma_energy_over_polarisations_eV": 4.39, "polarisation_of_plasmon_and_onset": "across c", "lowest_plasmon_eV": 11.96, "interband_onset_eV": null, "reflectance_percent": {"450 nm": 38, "550 nm": 44, "633 nm": 47, "650 nm": 47}, "permittivity_at_633_nm": {"ε1": -0.06, "ε2": 11}, "dip_in_reflectance": {"wavelength_nm": 400, "reflectance_percent": 33}, "interband_ε2": {"0.5 eV": 80, "0.75 eV": 38, "1 eV": 26, "1.25 eV": 14, "1.5 eV": 13, "2 eV": 11, "3 eV": 8.2, "5 eV": 11}, "plasmonic_quality_−ε1/ε2_at_633_nm": 0.01, "colour_CIELAB": {"L*": 73, "a*": -2, "b*": 6, "C*": 6}, "sunlight_absorbed_by_an_opaque_piece_percent": 43, "daylight_through_a_10_nm_film_percent": 36, "width_of_hyperbolic_range_eV": 0.0, "absorption_of_a_small_sphere_in_water_um2_per_um3": {"400 to 700 nm": 21, "700 to 1350 nm": 8.1}, "mean_interband_ε2_from_800_to_2500_nm": 31}, "structure": {"cell": {"a": 3.291, "c": 5.981}, "sites": [["Hf", "1a", 0, 0, 0], ["Pd", "2h", 0.5, 0.5, 0.2613], ["Zn", "1b", 0, 0, 0.5]], "relaxed_in": "r²SCAN", "starting_structure": "a calculated one from the Alexandria database"}, "ground_state": {"method": "r²SCAN", "program": "dft", "energy_above_hull_meV_per_atom": 68, "magnetic_order": "none"}, "notes_on_the_results": {"notes": ["The free electrons' plasma energy is 5.06 eV (5.4 across c and 4.4 along c). The plasmon is given for light polarised across c, where the crystal conducts best. That polarisation's ε₁ first rises through zero at 1.72 eV, but with an ε₂ of 12 that is too damped to count as a plasmon. The lowest zero that is sharp, or has little loss, is the plasmon at 11.96 eV.", "Up to 8 eV, the mean ε₂ of the transitions between bands has a local peak of 14 at 4.7 eV. For light polarised across c, the ε₂ of the transitions between bands is already over 1 at 0.3 eV, the lowest energy that is looked at, so no onset is given. A clear window, in which it stays under 1 just above the plasmon, is looked for only where the plasmon lies under 5 eV.", "At 633 nm, by axis, ε is 2.8 + 12i across c and −5.8 + 11i along c. Depending on the polarisation, it reflects 41% across c and 57% along c, a contrast of 16 points.", "Between 0.5 and 5 eV, a small sphere of it in water absorbs with its most prominent peak at 2.72 eV, where its cross-section for each volume is 26 μm² per μm³ and ε is −0.04 + 7.3i for the polarisation that absorbs most. By 5 eV that cross-section has risen further, to 45. The sphere's plasmon needs ε₁ near −3.5 and a small ε₂.", "From 1.72 eV to 2.72 eV, ε₁ is negative for one polarisation and positive for another, and that is the widest of several such stretches. But to count as hyperbolic it has to be larger in size than ε₂ in both, and no such range is 0.05 eV wide. Within that stretch it comes nearest at 2.17 eV, where ε is 3.3 + 12i across c and −2.7 + 10i along c.", "The remaining notes are on the crystal's structure and ground state.", "The crystal lies 68 meV per atom above another structure of this formula, one from OQMD in space group Pmmn."]}, "run_times": {"this_property": ["r²SCAN single point with independent-particle optics (4 atoms, 968 k-points, 484-point k-mesh for the optics, 75 bands, k·p interpolation between the k-points): 34 s on 4 vCPUs (AMD EPYC)."]}}